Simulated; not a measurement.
{"formula": "Ni5Si2", "space_group": "Cccm", "property": "Bader charges", "method": {"name": "r²SCAN, with Bader's analysis of the density", "program": "our DFT code", "known_error": "In our tests on over 100 crystals, our DFT code's and VASP's mean charges of an element differed by 0.01 e in the median, and by about 0.3 e at most, in perchlorates, where our DFT code's match a calculation with all the electrons."}, "notes": ["Sites are numbered by element in the order of the structure's list, and are given only where an element's atoms differ by 0.05 e or more.", "A Bader charge is not an oxidation state: in a salt it's usually smaller, and in an alloy it also counts how the atoms share the space.", "Our own script averages the atoms' charges, and gives any maximum of the density on a bond between two like atoms of a non-metal or metalloid to those atoms.", "Electrons between the atoms, as in an electride, count as an atom's unless the density has a maximum there."], "structure": {"cell": {"a": 5.655, "b": 11.014, "c": 4.868}, "sites": [["Ni", "4a", 0, 0, 0.25], ["Ni", "8h", 0, 0.2291, 0.25], ["Ni", "8l", 0.1609, 0.4068, 0], ["Si", "8l", 0.2336, 0.617, 0]], "relaxed_in": "r²SCAN", "starting_structure": "a calculated one from the Alexandria database"}, "values": {"mean_charges_e": {"Ni": -0.19, "Si": 0.48}, "charges_of_unlike_sites_e": {"Ni1": -0.27, "Ni2": -0.22, "Ni3": -0.12}, "mean_basin_volumes_Å3": {"Ni": 11.0, "Si": 10.5}}, "ground_state": {"method": "r²SCAN", "program": "our DFT code", "energy_above_hull_meV_per_atom": 45, "magnetic_order": "none"}, "notes_on_the_results": {"notes": ["The remaining notes are on the crystal's structure and ground state.", "Another structure of this formula, one built by analogy with a form of Ni₅Ge₂, in space group P6_3cm, lies 40 meV per atom below the crystal."]}, "run_times": {"this_property": ["Our DFT code, r²SCAN single point with Bader charges (14 atoms, 640 k-points): 22 s on 16 vCPUs (AMD EPYC)."]}}